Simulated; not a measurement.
{"formula": "Rb2Se2S", "space_group": "Cmc2_1", "property": "band gap", "method": {"name": "HSE06, without phonons or spin–orbit coupling, but for the values that name the coupling", "program": "dft", "known_error": "In our tests on 150 semiconductors to which it gave 1 to 4 eV, HSE06 missed the measured gap by 0.3 eV on average, and was up to about 1 eV too narrow in ionic ones."}, "notes": ["Coordinates of k are in the reciprocal axes of the conventional cell."], "structure": {"cell": {"a": 7.661, "b": 11.025, "c": 7.691}, "sites": [["Rb", "4a", 0, 0.089, 0], ["Rb", "4a", 0, 0.3984, 0.2494], ["Se", "8b", 0.2365, 0.3432, 0.8616], ["S", "4a", 0, 0.3048, 0.6969]], "relaxed_in": "r²SCAN+rVV10", "starting_structure": "a calculated one, made by putting other elements into a structure from the Materials Project or the Crystallography Open Database and relaxing it with the learned potential PET-OMat"}, "values": {"band_gap_eV": 1.86, "gap_type": "indirect", "valence_top_at": "zone-boundary point k = (0.5, 0.5, 0)", "conduction_bottom_at": "zone-boundary point k = (0, 1, 0)", "least_direct_gap_eV": 2.06, "least_direct_gap_at": "zone-boundary point k = (0, 1, 0)", "band_gap_with_spin_orbit_eV": 1.86}, "ground_state": {"method": "r²SCAN+rVV10", "program": "dft", "energy_above_hull_meV_per_atom": 32, "band_gap_eV": 1.15, "magnetic_order": "none"}, "notes_on_the_results": {"notes": ["Spin–orbit coupling doesn't change the gap in r²SCAN on this structure, and so is taken not to change HSE06's."]}, "run_times": {"this_property": ["HSE06 single point with band energies (10 atoms, 48 k-points, bands at 4 k-points): 26 s on 16 vCPUs (Intel Xeon).", "r²SCAN single point, 2 runs (10 atoms): 13 s (128 k-points) and 14 s (36 k-points) on 4 vCPUs.", "r²SCAN single point with band energies, 2 runs (10 atoms, 36 k-points): 16 s (bands at 10 k-points) and 32 s (bands at 55 k-points) on 4 vCPUs (Intel Xeon).", "r²SCAN single point with band energies (10 atoms, 36 k-points, bands at 19 k-points): 13 s on 16 vCPUs (Intel Xeon).", "r²SCAN+SOC single point with band energies (10 atoms, 36 k-points, with a search for the band edges over many further k-points): 50 s on 16 vCPUs (Intel Xeon).", "Together these used 29 vCPU-minutes.", "Of these, the runs added for a study of the band edges with spin–orbit coupling (methods run: r²SCAN, r²SCAN+SOC) used 22 vCPU-minutes.", "A calculation may also rest on runs that weren't added for it."]}}